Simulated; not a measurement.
{"material": "amorphous Zr₆₅Hf₃₅ oxide", "family": "amorphous high-κ oxides", "design": {"base": "Zr", "second": "Hf", "second_percent": 35, "third": null, "third_percent": 0, "fourth": null, "fourth_percent": 0, "nitrogen": 0}, "nominal_atomic_percent": {"Hf": 11.67, "O": 66.67, "Zr": 21.67}, "method": "One cell of this glass, which learned potentials quenched from the melt and DFT then relaxed. One cell's values scatter about the glass's. Springs kept the hot anions from pairing. So fast a quench leaves more disorder than a real glass has, and the composition may really crystallise or unmix. VASP then calculated the cells in r²SCAN+rVV10 at one k-point, without spin. A cell counts as relaxed if no force is over 0.15 eV/Å. A learned potential proposes how the ions follow a strain or a field, and directions in which it slides are pinned. That can leave one cell's modulus a fifth too high. The moduli are Voigt's averages, an upper bound. Neighbours are counted within 1.32 times the cation's usual distance to its three nearest anions, and their means are over the cations. The mean bond length averages each kind of bond's median. The formation energy is from the elements' crystals and molecules, whose runs had their own cutoff and k-meshes, with no correction. The electrons' responses are plain r²SCAN's. The spectrum is of independent electrons on a finer mesh, with the empty bands raised by HSE06's shift. Tauc's line is fitted where α is 30,000 to 200,000 per cm, and no gap is given where it ends well below the cells' lowest transitions. The index is at 633 nm, from ε∞ in a finite field, with that spectrum's dispersion.", "check_against_measurements": {"summary": "Against measurements on dense films and bulk glasses of oxides and oxynitrides, this method's mean error, and its root-mean-square error in a change, were: density 1% low and 5% (45 cases); Young's modulus 18% low and 21% (29 cases); index 1% high and 3% (34 cases); dielectric constant κ 3% low and 37% (76 cases); Tauc gap 13% low and 23% (31 cases, and 1 with no value). Over amorphous materials of all sorts, they were 1% high and 2% for 50 bond lengths, and 1% high and 13% for 53 coordination numbers. No formation energy or thermal conductivity was compared.", "properties": {"density": {"bar": "met", "least_change_taken_as_resolved": "12%"}, "Young's modulus": {"bar": "missed, with an error in a change of 21% (23% among films), against a bar of 11% and 64% for predicting no change", "least_change_taken_as_resolved": "26%"}, "refractive index": {"bar": "missed, with an error in a change of 4.1% among films, against a bar of 3.5% and 19% for predicting no change", "least_change_taken_as_resolved": "7%"}, "dielectric constant κ": {"bar": "missed, with an error in a change of 37% (45% among films), against a bar of 15% and 90% for predicting no change", "least_change_taken_as_resolved": "57%"}, "Tauc gap": {"bar": "missed, with an error in a change of 23%, against a bar of 9% and 39% for predicting no change", "least_change_taken_as_resolved": "26%"}, "mean bond length": {"bar": "missed, with an error in a change of 2.7% among films, against a bar of 2% and 22% for predicting no change", "least_change_taken_as_resolved": "4%"}, "mean coordination number": {"bar": "missed, with an error in a change of 13% (15% among films), against a bar of 10% and 69% for predicting no change", "least_change_taken_as_resolved": "17%"}}}, "known_limit": "In the comparison with measurements, five of nine films with much La or Zr had a calculated κ of 1.6 to 1.8 times the measured one, though two of LaLuO₃ had a third too little. So a rise in κ that comes from adding either may not be real.", "atoms_in_the_cell": {"Hf": 12, "O": 68, "Zr": 22}, "density_g_per_cm3": 6.892, "youngs_modulus_gpa": 138.522, "mean_coordination": 6.559, "mean_bond_length_angstrom": 2.12, "formation_energy_ev_per_atom": -3.65, "static_dielectric_constant": 22.972, "refractive_index": 2.166, "tauc_gap_ev": 4.893, "bulk_modulus_gpa": 127.907, "shear_modulus_gpa": 52.49, "electronic_dielectric_constant": 4.531, "hse06_gap_between_levels_at_gamma_ev": 4.24, "failures": [], "structure_from_the_learned_potential": {"cubic_cell_side_angstrom": 10.833, "positions_angstrom": {"Hf": [[1.202, 3.194, 6.789], [0.754, 3.485, 2.764], [3.493, 3.464, 4.731], [2.126, 9.386, 0.31], [9.295, 0.62, 5.377], [9.702, 5.799, 1.681], [5.619, 8.13, 9.305], [7.922, 8.53, 1.641], [1.92, 5.244, 0.236], [1.259, 1.831, 10.069], [9.591, 0.616, 1.769], [5.669, 8.349, 3.994]], "O": [[8.019, 1.627, 1.172], [0.344, 0.09, 0.323], [9.108, 9.876, 2.822], [6.845, 8.422, 7.686], [3.839, 5.096, 1.153], [0.595, 3.332, 8.785], [6.193, 4.007, 0.485], [2.122, 1.84, 5.323], [3.262, 2.928, 10.34], [3.458, 5.301, 3.992], [5.45, 10.076, 5.237], [1.779, 5.962, 9.164], [5.984, 6.115, 9.804], [2.296, 7.187, 6.448], [10.586, 4.713, 7.049], [5.708, 10.362, 9.225], [10.458, 9.814, 7.293], [5.311, 3.234, 8.422], [5.051, 0.961, 7.359], [1.149, 5.393, 2.204], [10.238, 2.04, 6.503], [9.296, 7.85, 9.012], [5.411, 1.501, 0.093], [9.468, 5.8, 3.788], [8.176, 9.798, 5.836], [8.67, 6.32, 6.212], [8.657, 10.087, 0.278], [6.757, 5.026, 2.758], [8.189, 10.569, 8.596], [3.697, 8.567, 9.932], [1.533, 9.634, 2.34], [6.001, 6.929, 5.429], [7.613, 3.918, 7.386], [0.817, 4.097, 4.716], [0.186, 10.46, 4.616], [6.394, 8.267, 0.331], [2.585, 10.093, 4.972], [2.251, 7.341, 0.945], [8.682, 1.446, 3.665], [2.78, 0.352, 10.317], [10.776, 5.8, 10.829], [7.436, 7.527, 3.376], [9.959, 7.825, 1.698], [7.607, 3.627, 4.717], [2.795, 2.785, 2.847], [10.275, 1.219, 9.206], [4.405, 7.101, 7.87], [1.226, 7.319, 4.067], [2.449, 1.665, 7.962], [0.992, 8.781, 9.663], [6.436, 9.833, 2.654], [3.8, 7.78, 4.507], [0.102, 7.269, 7.229], [1.075, 3.298, 0.642], [5.741, 2.385, 2.701], [5.235, 4.429, 5.58], [9.592, 3.772, 2.114], [3.825, 0.237, 2.647], [0.385, 1.481, 2.681], [2.832, 4.316, 6.467], [2.489, 9.679, 7.462], [7.721, 2.288, 9.385], [4.691, 1.828, 5.076], [4.855, 7.358, 2.319], [7.524, 1.324, 6.339], [10.095, 8.136, 5.152], [8.914, 4.675, 9.331], [7.991, 6.437, 0.954]], "Zr": [[4.071, 6.287, 5.939], [8.9, 8.206, 6.971], [2.527, 7.716, 8.442], [10.69, 6.003, 5.402], [7.437, 5.674, 4.652], [6.654, 10.411, 7.152], [1.096, 8.953, 6.058], [3.293, 0.458, 6.424], [5.944, 6.1, 1.111], [7.675, 3.139, 2.753], [4.273, 1.418, 9.27], [5.501, 0.544, 3.533], [7.236, 0.598, 10.302], [2.884, 6.822, 2.858], [4.47, 3.077, 1.159], [6.175, 2.873, 6.513], [10.75, 8.712, 3.288], [9.369, 2.899, 8.244], [10.063, 9.969, 9.39], [6.81, 4.297, 9.322], [10.387, 6.039, 8.849], [2.009, 0.51, 3.488]]}}, "structure_relaxed_by_dft": {"cubic_cell_side_angstrom": 10.806, "positions_angstrom": {"Hf": [[1.216, 3.172, 6.803], [0.719, 3.469, 2.788], [3.455, 3.446, 4.71], [2.113, 9.34, 0.29], [9.275, 0.608, 5.385], [9.728, 5.811, 1.685], [5.544, 8.112, 9.262], [7.911, 8.518, 1.622], [1.925, 5.038, 0.167], [1.207, 1.779, 10.041], [9.545, 0.624, 1.782], [5.686, 8.303, 4.009]], "O": [[7.952, 1.63, 1.183], [0.318, 0.068, 0.328], [9.1, 9.845, 2.826], [6.791, 8.399, 7.647], [3.803, 5.097, 1.164], [0.565, 3.295, 8.781], [6.166, 4.006, 0.503], [2.116, 1.82, 5.316], [3.176, 3.016, 10.332], [3.452, 5.262, 3.957], [5.432, 10.053, 5.233], [1.77, 5.897, 9.13], [5.924, 6.106, 9.761], [2.182, 7.073, 6.303], [10.654, 4.758, 7.057], [5.631, 10.347, 9.199], [10.384, 9.881, 7.262], [5.269, 3.252, 8.405], [5.057, 0.994, 7.341], [1.193, 5.313, 2.125], [10.221, 2.062, 6.474], [9.222, 7.85, 9.026], [5.345, 1.518, 0.112], [9.586, 5.836, 3.81], [8.142, 9.759, 5.8], [8.759, 6.327, 6.264], [8.616, 10.083, 0.307], [6.821, 5.048, 2.761], [8.127, 10.505, 8.607], [3.629, 8.522, 9.856], [1.528, 9.641, 2.322], [6.033, 6.848, 5.395], [7.574, 3.938, 7.371], [0.892, 4.085, 4.719], [0.194, 10.445, 4.613], [6.377, 8.253, 0.296], [2.601, 10.072, 4.938], [2.243, 7.359, 0.927], [8.599, 1.421, 3.674], [2.764, 0.375, 10.296], [10.77, 5.718, 10.792], [7.489, 7.523, 3.376], [9.962, 7.828, 1.661], [7.592, 3.651, 4.728], [2.76, 2.744, 2.818], [10.181, 1.203, 9.201], [4.328, 7.095, 7.784], [1.255, 7.267, 3.923], [2.446, 1.654, 7.941], [0.956, 8.753, 9.624], [6.436, 9.789, 2.645], [3.818, 7.748, 4.477], [0.171, 7.367, 7.343], [0.982, 3.183, 0.659], [5.687, 2.431, 2.739], [5.16, 4.36, 5.571], [9.553, 3.785, 2.151], [3.85, 0.247, 2.62], [0.345, 1.471, 2.728], [2.826, 4.307, 6.466], [2.499, 9.643, 7.429], [7.653, 2.267, 9.354], [4.661, 1.789, 5.056], [4.909, 7.325, 2.313], [7.564, 1.334, 6.397], [10.159, 8.12, 5.183], [8.872, 4.648, 9.315], [8.005, 6.439, 0.939]], "Zr": [[4.055, 6.235, 5.883], [8.879, 8.209, 6.976], [2.428, 7.644, 8.362], [0.062, 6.063, 5.45], [7.578, 5.706, 4.646], [6.629, 10.388, 7.143], [1.085, 9.042, 6.056], [3.331, 0.463, 6.37], [5.971, 6.087, 1.102], [7.641, 3.146, 2.754], [4.231, 1.463, 9.233], [5.521, 0.543, 3.517], [7.172, 0.59, 10.291], [2.916, 6.772, 2.764], [4.437, 3.069, 1.192], [6.156, 2.873, 6.488], [10.755, 8.681, 3.276], [9.305, 2.866, 8.209], [10.004, 9.922, 9.398], [6.776, 4.297, 9.304], [10.34, 6.025, 8.843], [2.018, 0.518, 3.449]]}}, "run_times": ["melt and quench on the learned potential PET-MAD-S 1.6 (with VASP's single points, to correct its pressure), 6 runs (99 to 102 atoms): 6,675 to 13,291 s each on 4 vCPUs (AMD EPYC).", "r²SCAN+rVV10 relaxation in VASP, 6 runs (99 to 102 atoms): 365 to 651 s each on 16 vCPUs (AMD EPYC).", "r²SCAN response to a field in VASP, 4 runs (99 to 102 atoms): 915 to 3,324 s each on 16 vCPUs (AMD EPYC, Intel Xeon).", "r²SCAN+rVV10 force constants in VASP, 4 runs (99 to 102 atoms): 515 to 628 s each on 16 vCPUs (AMD EPYC, Intel Xeon).", "r²SCAN+rVV10 elastic constants in VASP, 6 runs (99 to 102 atoms): 673 to 1,357 s each on 16 vCPUs (AMD EPYC, Intel Xeon).", "HSE06 levels in VASP, 4 runs (99 to 102 atoms): 175 to 256 s each on 16 vCPUs (AMD EPYC, Intel Xeon).", "r²SCAN optical spectrum in VASP, 4 runs (99 to 102 atoms): 704 to 1,111 s each on 16 vCPUs (AMD EPYC)."]}